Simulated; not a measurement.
{"formula": "C16H15AgN4O3S", "space_group": "P-1", "property": "Bader charges", "method": {"name": "r²SCAN+rVV10, with Bader's analysis of the density", "program": "our DFT code", "known_error": "In our tests on over 100 crystals, our DFT code's and VASP's mean charges of an element differed by 0.01 e in the median, and by about 0.3 e at most, in perchlorates, where our DFT code's match a calculation with all the electrons."}, "notes": ["Sites are numbered by element in the order of the structure's list, and are given only where an element's atoms differ by 0.05 e or more.", "A Bader charge is not an oxidation state: in a salt it's usually smaller, and in an alloy it also counts how the atoms share the space.", "Our own script averages the atoms' charges, and gives any maximum of the density on a bond between two like atoms of a non-metal or metalloid to those atoms.", "The remaining notes are on the crystal's structure and ground state.", "r²SCAN+rVV10 puts Cu's and Ag's filled d levels too high, so such a compound's gap is typically 0.6 to 1.1 eV too narrow, and can close."], "values": {"mean_charges_e": {"Ag": 0.67, "C": 0.13, "O": -1.42, "N": -0.8, "H": 0.09, "S": 3.38}, "charges_of_unlike_sites_e": {"C1": -0.03, "C2": -0.03, "C3": -0.02, "C4": 0.47, "C5": -0.17, "C6": -0.02, "C7": -0.03, "C8": -0.02, "C9": -0.02, "C10": 0.49, "C11": 0.4, "C12": -0.03, "C13": 0.4, "C14": -0.03, "C15": 0.7, "C16": -0.01, "N1": -0.75, "N2": -0.85, "N3": -0.74, "N4": -0.85, "H1": 0.07, "H2": 0.05, "H3": 0.05, "H4": 0.06, "H5": 0.06, "H6": 0.06, "H7": 0.07, "H8": 0.06, "H9": 0.18, "H10": 0.06, "H11": 0.15, "H12": 0.06, "H13": 0.16, "H14": 0.19, "H15": 0.05}, "mean_basin_volumes_Å3": {"Ag": 21.2, "C": 10.9, "O": 16.9, "N": 11.1, "H": 6.5, "S": 5.1}}, "structure": {"cell": {"a": 6.834, "b": 9.959, "c": 12.676, "alpha": 89.19, "beta": 100.85, "gamma": 96.14}, "sites": [["Ag", "2i", 0.0749, 0.0782, 0.1959], ["C", "2i", 0.0732, 0.3935, 0.3121], ["C", "2i", 0.0794, 0.5259, 0.3426], ["C", "2i", 0.0906, 0.4015, 0.6835], ["C", "2i", 0.1105, 0.6683, 0.7441], ["C", "2i", 0.1245, 0.6501, 0.0893], ["C", "2i", 0.2343, 0.9072, 0.4362], ["C", "2i", 0.2769, 0.8175, 0.5185], ["C", "2i", 0.2703, 0.4596, 0.7402], ["C", "2i", 0.2827, 0.5962, 0.7709], ["C", "2i", 0.3637, 0.9223, 0.3619], ["C", "2i", 0.3783, 0.1109, 0.7164], ["C", "2i", 0.4447, 0.7424, 0.5285], ["C", "2i", 0.4337, 0.6915, 0.8232], ["C", "2i", 0.4275, 0.2445, 0.5436], ["C", "2i", 0.4496, 0.9391, 0.8603], ["C", "2i", 0.4676, 0.1533, 0.6292], ["O", "2i", 0.07, 0.1562, 0.8605], ["O", "2i", 0.1398, 0.2355, 0.0466], ["O", "2i", 0.1782, 0.8968, 0.0254], ["N", "2i", 0.1546, 0.7976, 0.7774], ["N", "2i", 0.3495, 0.8075, 0.8247], ["N", "2i", 0.3525, 0.0042, 0.2761], ["N", "2i", 0.4908, 0.0191, 0.7691], ["H", "2i", 0.0092, 0.573, 0.1059], ["H", "2i", 0.0736, 0.2965, 0.6592], ["H", "2i", 0.1069, 0.9655, 0.428], ["H", "2i", 0.181, 0.8035, 0.5776], ["H", "2i", 0.1937, 0.6181, 0.0244], ["H", "2i", 0.2021, 0.3367, 0.3304], ["H", "2i", 0.2173, 0.5775, 0.3871], ["H", "2i", 0.237, 0.6725, 0.1617], ["H", "2i", 0.2501, 0.1383, 0.7465], ["H", "2i", 0.3005, 0.303, 0.5352], ["H", "2i", 0.351, 0.9904, 0.9004], ["H", "2i", 0.3984, 0.4023, 0.7607], ["H", "2i", 0.4091, 0.0744, 0.0866], ["H", "2i", 0.4107, 0.3128, 0.1407], ["H", "2i", 0.4694, 0.6723, 0.5947], ["S", "2i", 0.0149, 0.8007, 0.0488]], "relaxed_in": "r²SCAN+rVV10", "starting_structure": "a measured one from the Crystallography Open Database"}, "ground_state": {"method": "r²SCAN+rVV10", "program": "our DFT code", "energy_above_hull_meV_per_atom": 260, "magnetic_order": "none"}, "notes_on_the_results": {"notes": ["The basins leave out 6% of the cell, where the density is under 0.001 electrons per bohr³."]}, "run_times": {"this_property": ["Our DFT code, r²SCAN+rVV10 single point with Bader charges (80 atoms, 60 k-points): 78 s on 16 vCPUs (AMD EPYC)."]}}